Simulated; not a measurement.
{"material": "PtIn₂ on GaN(0001)", "family": "contacts to nitride semiconductors", "design": {"semiconductor": "GaN", "face": "(0001)", "contact": "PtIn2"}, "name": "PtIn₂ on GaN(0001)", "semiconductor": "GaN", "semiconductor_face": "(0001)", "contact": "PtIn2", "contact_structure": "relaxed from COD 9009697", "contact_space_group": "Fm-3m", "spin": "none, so any magnetic order is left out", "terminating_element": null, "segregated_element": null, "method": "Periodic cells of alternating semiconductor and contact, each with two interfaces and its own orientation of the contact, which takes the strain. The learned potential PET-MAD chose each cell's endings and arrangement. Our DFT code then relaxed all but the semiconductor's middle in r²SCAN (PAW, 480 eV). A barrier joins r²SCAN's Fermi level to the bulk's HSE06 band edges through the electrostatic potential in that middle, with spin–orbit coupling in the valence edge. It is the named face's, and the interface energy is the mean of that face's and the opposite one's. The interface energy is against the bulk semiconductor and the strained contact, whose strain energy is the learned potential's, at the chemical potentials given, which are in the middle of any range that is left free, and against the pure element for any added atoms. That with no reservoir has each cell at the potentials that favour it least, of those that the two crystals allow. A relaxation has settled once its forces are under 0.12 eV/Å and the next step promises under 0.03 eV, or once they are under 0.35 eV/Å and two steps have gained under 0.03 eV.", "check_against_measurements": {"summary": "This method failed its comparison with measurements on such contacts. Against published electron barriers of 13 contacts on GaN and AlN, it was 1.16 eV off (root mean square), though studies of n-type and p-type layers differ by more than that among themselves. Within one study, the difference between two contacts was 1.00 eV off, which is worse than the 0.42 eV of predicting none. AlGaN₂, BN, most compounds and interface energies are unchecked. That comparison came before the search was made to favour stoichiometric faces, and a rerun of most of its cases was still worse than predicting none. The calculated gaps of GaN and AlN are 3.15 and 5.61 eV, against a measured 3.43 (Liu et al., MRS Proceedings) and 6.02 (Physical Review B 82, 075208, 2010). So these values are this method's, and aren't known to be a real contact's.", "properties": {}}, "notes": ["with one cell, the barrier is that of the arrangement found, and another search could give a different one", "on this polar face the barrier is rough, as the potential's slope in the semiconductor's middle is followed in a straight line to the face", "every interface is clean and at 0 K; the search lets the outer 3 to 4 Å of each crystal mix, which for a reactive metal can take up most or all of the contact, as that may be only 11 Å thick", "the search is short and can miss the lowest arrangement, and the barriers have no image lowering or band bending", "the k-mesh is shifted to leave out the zone's centre, so states at a band's very edge aren't sampled; a negative barrier means that the Fermi level lies in the band, and its size is rough", "VASP supplied the band edges' small steps from the k-mesh to the true extrema, and the spin–orbit shift", "in choosing the cells, any more or less N than a stoichiometric face has was priced at whichever end of the semiconductor's range of chemical potentials favours it least", "the search could add or remove outer atoms, so the element that meets the contact needn't be the one that usually ends this face"], "electron_barrier_eV": 0.97, "hole_barrier_eV": 2.18, "hse06_band_gap_eV": 3.15, "interface_energy_J_per_m2": 1.69, "interface_energy_with_no_reservoir_J_per_m2": 1.81, "values_are": "means over the cells", "cells_without_a_result": 0, "barrier_standard_error_eV": 0.27, "barrier_standard_error_is": "from the 0.27 eV by which such a contact's cells usually scatter", "chemical_potentials_against_the_elements_eV": {"Ga": -0.65, "N": -0.65, "Pt": -0.91, "In": -0.46}, "cells": [{"contact_face": "(111)", "contact_strains_percent": [-6.9, -6.9], "area_angstrom2": 61.6, "formula": "Ga63In26N63Pt14", "electron_barrier_eV": 0.97, "hole_barrier_eV": 2.18, "interface_energy_J_per_m2": 1.69, "rough_electron_barrier_at_the_opposite_face_eV": 1.56, "k_mesh": [4, 4, 1], "largest_force_eV_per_angstrom": 0.103, "relaxation_settled": true, "thickest_mixed_layer_angstrom": 0.0, "contact_atoms": 40, "contact_atoms_over_3.6_angstrom_from_the_semiconductors": 28, "structure_from_the_learned_potential": {"lattice_angstrom": [[-1.594, 8.284, 0.0], [-6.377, -5.523, 0.0], [2.375, 6.004, 37.457]], "species": ["Pt", "Pt", "Pt", "Pt", "In", "In", "In", "In", "In", "In", "Pt", "N", "N", "N", "N", "N", "N", "N", "Ga", "Ga", "Ga", "Ga", "Ga", "Ga", "Ga", "N", "N", "N", "N", "N", "N", "N", "Ga", "Ga", "Ga", "Ga", "Ga", "Ga", "Ga", "N", "N", "N", "N", "N", "N", "N", "Ga", "Ga", "Ga", "Ga", "Ga", "Ga", "Ga", "N", "N", "N", "N", "N", "N", "N", "Ga", "Ga", "Ga", "Ga", "Ga", "Ga", "Ga", "N", "N", "N", "N", "N", "N", "N", "Ga", "Ga", "Ga", "Ga", "Ga", "Ga", "Ga", "N", "N", "N", "N", "N", "N", "N", "Ga", "Ga", "Ga", "Ga", "Ga", "Ga", "Ga", "N", "N", "N", "N", "N", "N", "N", "Ga", "Ga", "Ga", "Ga", "Ga", "Ga", "Ga", "N", "N", "N", "Ga", "N", "N", "Ga", "Ga", "Ga", "Ga", "N", "Ga", "N", "Ga", "N", "Ga", "N", "N", "N", "Ga", "N", "N", "Ga", "Ga", "Ga", "Ga", "Ga", "N", "Pt", "In", "In", "In", "In", "Pt", "Pt", "Pt", "Pt", "In", "In", "In", "In", "In", "In", "In", "In", "Pt", "Pt", "Pt", "Pt", "In", "In", "In", "In", "In", "In", "In", "In"], "cartesian_positions_angstrom": [[-4.772, 2.72, -15.178], [-1.6, 5.538, -14.549], [-0.795, 1.371, -14.548], [-3.962, -1.391, -14.551], [-4.951, -3.293, -12.934], [-1.966, 3.177, -12.939], [-5.828, 0.116, -12.94], [-7.761, 2.324, -12.822], [-3.668, 5.568, -12.82], [-2.913, 0.4, -12.827], [-4.78, 2.758, -12.676], [-4.806, -2.789, -10.738], [-1.601, 2.799, -10.738], [-6.336, -0.01, -10.739], [-1.586, 8.237, -10.665], [-3.228, 5.542, -10.664], [-3.146, 0.027, -10.666], [-4.779, 2.762, -10.575], [-4.761, -0.943, -10.099], [-1.58, 4.63, -10.099], [-6.402, -3.685, -10.098], [-1.59, -0.92, -10.017], [-6.356, 1.813, -10.021], [-4.812, 4.603, -10.019], [-3.168, 1.87, -10.02], [-4.774, -0.926, -8.129], [-6.382, -3.683, -8.129], [-1.59, 4.61, -8.129], [-1.592, -0.92, -8.076], [-4.787, 4.608, -8.072], [-6.375, 1.833, -8.074], [-3.178, 1.845, -8.073], [-4.78, 2.762, -7.452], [-6.37, -0.01, -7.468], [-4.792, -2.759, -7.468], [-1.585, 2.771, -7.468], [-6.374, -5.517, -7.46], [-3.19, -0.001, -7.46], [-3.182, 5.521, -7.46], [-4.786, -2.76, -5.512], [-6.375, -0.004, -5.512], [-3.19, -0.002, -5.506], [-4.781, 2.761, -5.5], [0.002, 0.004, -5.506], [-1.59, 2.764, -5.512], [-3.184, 5.521, -5.506], [-6.376, -3.68, -4.869], [-1.591, 4.602, -4.869], [-4.782, -0.921, -4.869], [-6.376, 1.839, -4.872], [-1.593, -0.92, -4.872], [-3.185, 1.842, -4.872], [-4.782, 4.604, -4.872], [-6.377, -3.682, -2.917], [-1.594, 4.602, -2.917], [-4.783, -0.92, -2.917], [-6.377, 1.841, -2.917], [-1.594, -0.92, -2.917], [-3.188, 1.841, -2.917], [-4.783, 4.602, -2.917], [-4.783, -2.761, -2.277], [-6.377, 0.0, -2.277], [-3.188, 0.0, -2.277], [-4.783, 2.761, -2.277], [0.0, 0.0, -2.277], [-1.594, 2.761, -2.277], [-3.188, 5.522, -2.277], [-4.783, -2.761, -0.32], [-6.377, 0.0, -0.32], [-3.188, 0.0, -0.32], [-4.783, 2.761, -0.32], [0.0, 0.0, -0.32], [-1.594, 2.761, -0.32], [-3.188, 5.522, -0.32], [-6.377, -3.682, 0.32], [-1.594, 4.602, 0.32], [-4.783, -0.92, 0.32], [-6.377, 1.841, 0.32], [-1.594, -0.92, 0.32], [-3.188, 1.841, 0.32], [-4.783, 4.602, 0.32], [-6.377, -3.682, 2.277], [-1.594, 4.602, 2.277], [-4.783, -0.92, 2.277], [-6.377, 1.841, 2.277], [-1.594, -0.92, 2.277], [-3.188, 1.841, 2.277], [-4.783, 4.602, 2.277], [-4.783, -2.761, 2.917], [-6.377, 0.0, 2.917], [-3.188, 0.0, 2.917], [-4.783, 2.761, 2.917], [0.0, 0.0, 2.917], [-1.594, 2.761, 2.917], [-3.188, 5.522, 2.917], [-4.786, -2.769, 4.878], [-6.386, 0.004, 4.878], [-3.19, -0.0, 4.88], [-4.79, 2.766, 4.878], [0.004, 0.0, 4.878], [-1.589, 2.766, 4.878], [-3.19, 5.51, 4.879], [-6.38, -3.685, 5.516], [-1.595, 4.601, 5.524], [-4.797, -0.927, 5.485], [-6.376, 1.841, 5.514], [-1.584, -0.93, 5.484], [-3.189, 1.855, 5.484], [-4.786, 4.604, 5.517], [-4.805, -0.932, 7.438], [-1.578, -0.934, 7.438], [-3.19, 1.862, 7.436], [-4.797, -2.752, 8.103], [-1.597, 4.601, 7.504], [-6.369, 1.838, 7.49], [-3.191, -0.001, 7.958], [-4.772, 2.764, 8.103], [-1.598, 8.269, 8.101], [-6.368, -0.004, 8.115], [-4.79, 4.61, 7.493], [-3.194, 5.533, 8.116], [-6.386, -3.691, 7.491], [-1.606, 2.753, 8.116], [-3.194, -0.002, 9.852], [-4.795, 4.606, 10.719], [-6.357, -0.009, 10.108], [-3.199, 5.548, 10.111], [-1.618, 2.74, 10.11], [-6.384, -3.696, 10.725], [-4.756, 2.766, 10.086], [-0.016, -0.033, 10.084], [-6.373, 1.842, 10.73], [-4.706, -0.862, 10.711], [-3.186, 1.74, 10.711], [-1.69, -0.878, 10.708], [-1.599, 4.6, 10.722], [-4.809, -2.738, 10.088], [-3.192, 0.005, 12.777], [-3.848, -2.606, 13.223], [-5.142, 1.871, 13.222], [-0.599, 0.73, 13.235], [-1.59, 4.611, 13.398], [-3.141, 6.613, 14.522], [-5.456, -0.594, 14.528], [-2.584, 2.27, 14.506], [-6.372, 3.695, 14.811], [-7.131, 1.274, 15.672], [-3.902, 4.255, 15.692], [-6.534, -2.754, 15.668], [-3.172, 0.014, 15.774], [-5.579, -0.512, 17.413], [-2.443, 2.335, 17.5], [-6.376, 3.696, 17.531], [-3.154, 6.469, 17.495], [-6.402, -2.723, 18.613], [-3.244, -0.003, 18.604], [-7.112, 1.327, 18.598], [-3.988, 4.187, 18.655], [-4.757, 1.904, 19.822], [-1.635, 4.605, 19.851], [-3.994, -2.314, 19.831], [-0.795, 0.438, 19.621], [-6.372, -2.698, 21.529], [-3.28, -0.001, 21.513], [-7.1, 1.328, 21.509], [-4.0, 4.168, 21.72]]}, "structure_relaxed_in_r2scan": {"lattice_angstrom": [[-1.594, 8.284, 0.0], [-6.377, -5.523, 0.0], [2.389, 6.018, 37.418]], "species": ["Pt", "Pt", "Pt", "Pt", "In", "In", "In", "In", "In", "In", "Pt", "N", "N", "N", "N", "N", "N", "N", "Ga", "Ga", "Ga", "Ga", "Ga", "Ga", "Ga", "N", "N", "N", "N", "N", "N", "N", "Ga", "Ga", "Ga", "Ga", "Ga", "Ga", "Ga", "N", "N", "N", "N", "N", "N", "N", "Ga", "Ga", "Ga", "Ga", "Ga", "Ga", "Ga", "N", "N", "N", "N", "N", "N", "N", "Ga", "Ga", "Ga", "Ga", "Ga", "Ga", "Ga", "N", "N", "N", "N", "N", "N", "N", "Ga", "Ga", "Ga", "Ga", "Ga", "Ga", "Ga", "N", "N", "N", "N", "N", "N", "N", "Ga", "Ga", "Ga", "Ga", "Ga", "Ga", "Ga", "N", "N", "N", "N", "N", "N", "N", "Ga", "Ga", "Ga", "Ga", "Ga", "Ga", "Ga", "N", "N", "N", "Ga", "N", "N", "Ga", "Ga", "Ga", "Ga", "N", "Ga", "N", "Ga", "N", "Ga", "N", "N", "N", "Ga", "N", "N", "Ga", "Ga", "Ga", "Ga", "Ga", "N", "Pt", "In", "In", "In", "In", "Pt", "Pt", "Pt", "Pt", "In", "In", "In", "In", "In", "In", "In", "In", "Pt", "Pt", "Pt", "Pt", "In", "In", "In", "In", "In", "In", "In", "In"], "cartesian_positions_angstrom": [[-4.747, 2.742, -15.188], [-1.597, 5.54, -14.511], [-0.773, 1.378, -14.529], [-3.967, -1.369, -14.519], [-4.965, -3.289, -12.93], [-1.938, 3.181, -12.931], [-5.818, 0.123, -12.922], [-7.793, 2.314, -12.81], [-3.674, 5.568, -12.811], [-2.884, 0.398, -12.818], [-4.779, 2.773, -12.702], [-4.809, -2.792, -10.733], [-1.608, 2.803, -10.734], [-6.336, -0.009, -10.73], [-1.586, 8.236, -10.666], [-3.236, 5.54, -10.665], [-3.149, 0.035, -10.672], [-4.784, 2.759, -10.58], [-4.763, -0.943, -10.098], [-1.584, 4.633, -10.097], [-6.406, -3.685, -10.098], [-1.595, -0.92, -10.017], [-6.357, 1.811, -10.019], [-4.818, 4.598, -10.019], [-3.174, 1.874, -10.021], [-4.774, -0.927, -8.125], [-6.386, -3.685, -8.125], [-1.594, 4.612, -8.124], [-1.595, -0.921, -8.074], [-4.791, 4.605, -8.071], [-6.376, 1.832, -8.071], [-3.182, 1.846, -8.073], [-4.783, 2.761, -7.448], [-6.372, -0.011, -7.468], [-4.795, -2.761, -7.467], [-1.587, 2.771, -7.467], [-6.377, -5.519, -7.458], [-3.192, -0.001, -7.458], [-3.186, 5.52, -7.457], [-4.787, -2.761, -5.511], [-6.375, -0.005, -5.511], [-3.191, -0.001, -5.504], [-4.782, 2.761, -5.498], [0.0, 0.002, -5.504], [-1.591, 2.764, -5.511], [-3.186, 5.52, -5.504], [-6.378, -3.68, -4.869], [-1.593, 4.602, -4.869], [-4.784, -0.922, -4.869], [-6.377, 1.838, -4.872], [-1.594, -0.921, -4.872], [-3.186, 1.841, -4.872], [-4.784, 4.603, -4.872], [-6.377, -3.682, -2.917], [-1.594, 4.602, -2.917], [-4.783, -0.92, -2.917], [-6.377, 1.841, -2.917], [-1.594, -0.92, -2.917], [-3.188, 1.841, -2.917], [-4.783, 4.602, -2.917], [-4.783, -2.761, -2.277], [-6.377, 0.0, -2.277], [-3.188, 0.0, -2.277], [-4.783, 2.761, -2.277], [0.0, 0.0, -2.277], [-1.594, 2.761, -2.277], [-3.188, 5.522, -2.277], [-4.783, -2.761, -0.32], [-6.377, 0.0, -0.32], [-3.188, 0.0, -0.32], [-4.783, 2.761, -0.32], [0.0, 0.0, -0.32], [-1.594, 2.761, -0.32], [-3.188, 5.522, -0.32], [-6.377, -3.682, 0.32], [-1.594, 4.602, 0.32], [-4.783, -0.92, 0.32], [-6.377, 1.841, 0.32], [-1.594, -0.92, 0.32], [-3.188, 1.841, 0.32], [-4.783, 4.602, 0.32], [-6.377, -3.682, 2.277], [-1.594, 4.602, 2.277], [-4.783, -0.92, 2.277], [-6.377, 1.841, 2.277], [-1.594, -0.92, 2.277], [-3.188, 1.841, 2.277], [-4.783, 4.602, 2.277], [-4.783, -2.761, 2.917], [-6.377, 0.0, 2.917], [-3.188, 0.0, 2.917], [-4.783, 2.761, 2.917], [0.0, 0.0, 2.917], [-1.594, 2.761, 2.917], [-3.188, 5.522, 2.917], [-4.788, -2.769, 4.875], [-6.389, 0.004, 4.876], [-3.191, -0.0, 4.878], [-4.79, 2.767, 4.875], [0.006, 0.002, 4.876], [-1.587, 2.767, 4.876], [-3.19, 5.511, 4.876], [-6.381, -3.685, 5.521], [-1.597, 4.602, 5.527], [-4.8, -0.928, 5.486], [-6.376, 1.84, 5.52], [-1.584, -0.93, 5.486], [-3.189, 1.857, 5.485], [-4.788, 4.605, 5.519], [-4.811, -0.934, 7.433], [-1.577, -0.935, 7.433], [-3.191, 1.868, 7.432], [-4.799, -2.754, 8.118], [-1.599, 4.601, 7.5], [-6.37, 1.838, 7.489], [-3.194, 0.001, 7.955], [-4.775, 2.768, 8.113], [-1.599, 8.267, 8.112], [-6.371, -0.006, 8.127], [-4.793, 4.612, 7.488], [-3.195, 5.531, 8.122], [-6.388, -3.691, 7.492], [-1.608, 2.754, 8.126], [-3.198, 0.003, 9.836], [-4.792, 4.606, 10.746], [-6.357, -0.018, 10.105], [-3.196, 5.548, 10.104], [-1.624, 2.745, 10.112], [-6.39, -3.699, 10.738], [-4.757, 2.77, 10.083], [-0.016, -0.037, 10.088], [-6.37, 1.836, 10.751], [-4.698, -0.864, 10.735], [-3.194, 1.736, 10.721], [-1.702, -0.875, 10.704], [-1.598, 4.604, 10.738], [-4.812, -2.742, 10.095], [-3.211, 0.001, 12.791], [-3.774, -2.622, 13.209], [-5.196, 1.813, 13.185], [-0.628, 0.754, 13.213], [-1.597, 4.594, 13.432], [-3.095, 6.641, 14.515], [-5.453, -0.647, 14.548], [-2.638, 2.271, 14.508], [-6.372, 3.697, 14.766], [-7.086, 1.281, 15.67], [-3.921, 4.288, 15.694], [-6.562, -2.791, 15.667], [-3.164, -0.002, 15.77], [-5.575, -0.531, 17.414], [-2.446, 2.362, 17.484], [-6.362, 3.705, 17.499], [-3.098, 6.486, 17.484], [-6.4, -2.738, 18.632], [-3.233, -0.003, 18.588], [-7.065, 1.325, 18.614], [-3.99, 4.205, 18.618], [-4.725, 1.914, 19.832], [-1.652, 4.603, 19.826], [-3.982, -2.324, 19.823], [-0.784, 0.414, 19.566], [-6.357, -2.636, 21.514], [-3.265, 0.002, 21.501], [-7.056, 1.332, 21.485], [-3.985, 4.202, 21.694]]}}], "notes_on_the_results": {"notes": ["the search could add or remove atoms at the chemical potentials given, as if from a reservoir, and the interface energy includes what that gained; had the two crystals been their only source, with pure elements left over, the same cells would give 1.81 J/m², or less if those elements reacted in turn"]}, "run_times": ["structure search with the learned potential PET-MAD (166 atoms): 772 s on 16 vCPUs (AMD EPYC).", "r²SCAN relaxation in our DFT code (166 atoms): 157 s on 16 vCPUs (AMD EPYC).", "r²SCAN single point in our DFT code (166 atoms): 778 s on 16 vCPUs (AMD EPYC)."]}